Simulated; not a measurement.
{"formula": "WNi3", "space_group": "Pmmn", "property": "plasma frequency and Fermi velocity", "method": {"name": "r²SCAN", "program": "The DFT code and BoltzTraP2 26.3.1", "known_error": "In our tests on 28 metals, its plasma frequencies missed the measured ones by 13% in the median and were mostly too high, most of all in the magnets Fe and FeSn, at 1.7 and 2.6 times the measured."}, "notes": ["BoltzTraP2 interpolated the bands from 896 irreducible k-points. The sums over the Fermi surface are at 300 K, without spin–orbit coupling. The plasma frequency is Drude's, unscreened. All electrons are taken to have one mean free path λ, which isn't calculated. Correlations that make electrons heavier are left out."], "caution": "The crystal's structure or ground state is in some doubt; see the notes after the results.", "values": {"plasma_frequency_eV": 3.89, "rms_fermi_velocity_1e5_m_per_s": 3.24, "resistivity_times_mean_free_path_1e-16_ohm_m2": 11.4, "lowest_plasma_frequency_eV": 2.72, "highest_plasma_frequency_eV": 5.39, "resistivity_times_mean_free_path_along_best_axis_1e-16_ohm_m2": 6.0, "resistivity_times_mean_free_path_along_worst_axis_1e-16_ohm_m2": 21.3}, "structure": {"origin_choice": 2, "cell": {"a": 4.205, "b": 4.987, "c": 4.414}, "sites": [["W", "2a", 0.25, 0.25, 0.1542], ["Ni", "2b", 0.25, 0.75, 0.1644], ["Ni", "4e", 0.25, 0.5021, 0.6591]], "relaxed_in": "r²SCAN", "starting_structure": "a calculated one from the Alexandria database"}, "ground_state": {"method": "r²SCAN", "program": "dft", "energy_above_hull_meV_per_atom": 0, "magnetic_order": "none"}, "notes_on_the_results": {"notes": ["The plasma frequency is 5.39 eV along b, 3.00 along a and 2.72 along c, with a root mean square of 3.89.", "The resistivity times λ is 6.00 × 10⁻¹⁶ Ω m² along b, 19.8 along a and 21.3 along c, with a harmonic mean of 11.4.", "The remaining notes are on the crystal's structure and ground state.", "Learned potentials relaxed some other structures of this formula and put them higher, and DFT didn't calculate them, so one may still be lower."]}, "run_times": {"this_property": ["r²SCAN single point with band energies (8 atoms, 490 k-points, bands at 144 k-points): 12 s on 4 vCPUs (AMD EPYC).", "r²SCAN single point with band energies, 4 runs (8 atoms, 490 k-points): from 9 s (bands at 360 k-points) to 15 s (bands at 896 k-points) on 16 vCPUs, summing to 42 s.", "BoltzTraP2, band interpolation and Boltzmann transport, 3 runs (8 atoms, 5 bands): from 4 s (144 irreducible k-points) to 7 s (896 irreducible k-points) on 4 vCPUs (Intel Xeon), summing to 16 s.", "Together these used 13 vCPU-minutes."]}}